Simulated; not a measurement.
{"formula": "Ba4Sn3O10", "space_group": "I4/mmm", "property": "point defect", "of": {"defect": "interstitial O"}, "method": {"name": "HSE06 supercell at one k-point, with the atoms held where r²SCAN left them after a search in PBEsol, and corrected for its size", "program": "VASP 6.6.1, with our DFT code for the band gap and the permittivities, and pydefect 0.10.1 for the correction", "known_error": "This sort of defect wasn't checked systematically, but donors' levels deeper than 0.1 eV were 0.3 eV from measured ones on average, and anion vacancies' 0.5 eV."}, "notes": ["Charges from +2 to −2 were calculated, in a supercell of 85 atoms whose images lie 9.3 Å apart. There, at one mean-value k-point, away from Γ, VASP relaxed 16 defect structures with PBEsol, and then, with r²SCAN, the best at each charge that the defect held. A relaxation stops, often at its first step in the second functional, once it is predicted to gain under 4 meV more in the first or 8 meV in the second, and that gain is counted. One that runs out of steps may have up to 50 meV left. The size correction (after Kumagai and Oba) uses a static permittivity of 14.9 to 18.6 by axis.", "VASP then ran HSE06 on four of the defect's structures and on the perfect cell, with the atoms held. Those are the states that were stable in r²SCAN or might become so, and the hybrid hasn't tested any other charge. The valence-band top is the perfect cell's highest level, moved by r²SCAN's step from its k-point to the true top, and the gap of 3.1 eV is HSE06's by our DFT code. These values leave out spin–orbit coupling, which hardly changes the ground state's gap.", "Each charge's spin was chosen at a k-point that splits degenerate levels, and in PBEsol unless another came close there, so a higher one may be the true one. Only its likeliest places were calculated, so a lower one may have been missed. Only the nearest neighbours are listed, so longer bonds may be left out.", "The remaining notes are on the crystal's structure and ground state.", "The gap of an oxide of Zn, Cd, In or tetravalent Sn in r²SCAN is often half the real one."], "caution": "Some of these results are doubtful; see the notes after them.", "structure": {"cell": {"a": 4.143, "c": 29.83}, "sites": [["Ba", "4e", 0, 0, 0.2969], ["Ba", "4e", 0, 0, 0.4313], ["Sn", "2a", 0, 0, 0], ["Sn", "4e", 0, 0, 0.1387], ["O", "4c", 0, 0.5, 0], ["O", "4e", 0, 0, 0.0692], ["O", "4e", 0, 0, 0.2078], ["O", "8g", 0, 0.5, 0.1379]], "relaxed_in": "r²SCAN", "starting_structure": "a calculated one from the Alexandria database"}, "values": {"host_band_gap_eV": 3.13, "stable_charges": [1, 0, -2], "transition_levels": [{"charges": "+1/0", "above_valence_band_eV": 0.8, "below_conduction_band_eV": 2.33}, {"charges": "0/-2", "above_valence_band_eV": 2.78, "below_conduction_band_eV": 0.35}]}, "ground_state": {"method": "r²SCAN", "program": "our DFT code", "energy_above_hull_meV_per_atom": 0, "magnetic_order": "none"}, "notes_on_the_results": {"notes": ["As the Fermi level rises through the gap, the defect's charge goes from +1 to 0, then −2. (+1/0) lies 0.80 eV above the valence-band top and 2.33 eV below the conduction-band bottom. (0/−2) lies 2.78 eV above the valence-band top and 0.35 eV below the conduction-band bottom. It takes more than one electron at once (negative U), and there the charge −1 lies 0.24 eV higher.", "Counting from the valence-band top, the study from r²SCAN's energies, in the same gap, has (+1/0) at 0.98 eV; (0/−2) at 2.73 eV.", "At a charge of −2, it has 4 Ba at 2.42 Å and 4 O at 2.79 Å. At a charge of 0, it has 1 O at 1.49 Å. At a charge of +1, with one unpaired electron and 85% of the atoms' spin on two O, it has 1 O at 1.37 Å.", "At a charge of +1, HSE06 leaves a force of 2.0 eV/Å, net of any in the perfect cell, on an atom, so that state might gain up to some tenths of an eV by relaxing.", "HSE06 often makes so wide a gap too narrow, by a few tenths of an eV or, in the widest, by over 2 eV, so levels may lie further from one edge or both than is given, and one just inside the true gap may be missed."]}, "run_times": {"this_property": ["Our DFT code, r²SCAN single point (17 atoms, 49 k-points): 8 s on 4 vCPUs (AMD EPYC).", "Our DFT code, HSE06 single point with band energies (17 atoms, 49 k-points, bands at 2 k-points): 71 s on 16 vCPUs (AMD EPYC).", "Our DFT code, r²SCAN single point with band energies (17 atoms, 81 k-points, bands at 4 k-points): 13 s on 4 vCPUs (AMD EPYC).", "Our DFT code, r²SCAN DFPT Γ-point phonons, permittivity and Born charges with their ground state (17 atoms, 81 k-points, further k-points of its own for the field's response): 46 s on 16 vCPUs (AMD EPYC).", "pydefect, finite-size charge corrections, 18 runs: 2 to 3 s each on 4 vCPUs (AMD EPYC), summing to 41 s.", "Its runs, timed or not, include those on the perfect crystal, and the semilocal search for the defect's structures."]}}